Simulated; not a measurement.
{"formula": "Mn3Ga4", "space_group": "C2/m", "property": "electric field gradients and quadrupole couplings", "method": {"name": "r²SCAN", "program": "dft", "known_error": "In our tests on 74 crystals, none a known magnet or with a U, 83 quadrupole couplings lay typically 10% from the measured ones, but small ones can be far off, and in four salts with nearly degenerate d orbitals Fe's Mössbauer splittings were mostly 1.6 to 3 times too large."}, "notes": ["The gradients are for atoms at rest. Vzz is the tensor's principal value of largest size. A coupling is the size of eQVzz/h, for the isotope's tabulated quadrupole moment Q (Stone, IAEA, INDC(NDS)-0833, 2021). A site's number counts its element's sites in the structure's order.", "The gradients are those of the magnetic state, whose order, uneven filling of the orbitals or slight distortion can give a site a gradient or an asymmetry that the structure's symmetry forbids. Where it makes a site's atoms differ, the largest is given. An NQR line leaves out the hyperfine field of that order, which would split it.", "The remaining notes are on the crystal's structure and ground state.", "r²SCAN can give a metal moments that are too large, or that the real one lacks, and can choose the wrong order.", "r²SCAN's large moments on Mn made several metals' volumes over 5% too large in our tests."], "caution": "Some of these results are doubtful; see the notes after them.", "structure": {"cell": {"a": 8.048, "b": 3.969, "c": 7.489, "beta": 114.64}, "sites": [["Mn", "2a", 0, 0, 0], ["Mn", "4i", 0.2845, 0, 0.7534], ["Ga", "4i", 0.0847, 0, 0.3839], ["Ga", "4i", 0.364, 0, 0.1387]], "relaxed_in": "r²SCAN", "starting_structure": "a calculated one from the Alexandria database"}, "values": {"sites": {"Mn1": {"Vzz_1e21_V_per_m2": 5.67, "asymmetry": 0.22, "isotope": "55Mn", "quadrupole_coupling_size_MHz": 45.3, "highest_NQR_line_MHz": 13.4}, "Mn2": {"Vzz_1e21_V_per_m2": 1.76, "asymmetry": 0.64, "isotope": "55Mn", "quadrupole_coupling_size_MHz": 14.0, "highest_NQR_line_MHz": 3.94}, "Ga1": {"Vzz_1e21_V_per_m2": -4.73, "asymmetry": 0.7, "Vzz_axis": "towards a neighbouring Mn", "isotope": "69Ga", "quadrupole_coupling_size_MHz": 19.5, "highest_NQR_line_MHz": 10.5}, "Ga2": {"Vzz_1e21_V_per_m2": 4.53, "asymmetry": 0.83, "Vzz_axis": "at 70° to its shortest bond (to Mn)", "isotope": "69Ga", "quadrupole_coupling_size_MHz": 18.7, "highest_NQR_line_MHz": 10.4}}}, "ground_state": {"method": "r²SCAN", "program": "dft", "energy_above_hull_meV_per_atom": 65, "magnetic_order": "antiferromagnetic", "kind_of_order_is_decided_in_this_method": false}, "notes_on_the_results": {"notes": ["By Löwdin's projections, Ga1's p orbital along the axis of Vzz holds 0.85 electrons, and the two across it 0.74 each on average; Ga2's p orbital along the axis of Vzz holds 0.75 electrons, and the two across it 0.88 each on average. These counts move charge from anions to cations, so they compare only between sites with like neighbours, and to about 0.03 electron. In our tests an imbalance of under 0.2 electron followed the gradient poorly.", "At Mn1 and Mn2, a coarser mesh of k-points may change the gradient by up to a quarter, or by 0.04 × 10²¹ V/m² where it is small.", "Where the asymmetry is near 1, Vzz's sign and axis say little.", "The remaining notes are on the crystal's structure and ground state.", "The crystal's relaxation began in space group R-3m with 7 atoms in the primitive cell, and didn't keep that symmetry.", "The magnetic order is undecided, since the lowest states are too close to rank with confidence.", "Against the structure on which the magnetic orders were first compared, the lowest one's relaxation strains the crystal by up to 8.5% and shifts atoms by up to 0.32 Å."]}, "run_times": {"this_property": ["r²SCAN single point with electric field gradients, 2 runs (14 atoms, spin-polarised): 43 s (432 k-points) and 64 s (960 k-points) on 16 vCPUs (AMD EPYC).", "r²SCAN single point (14 atoms, 432 k-points, spin-polarised): 41 s on 16 vCPUs (AMD EPYC).", "Together these used 39 vCPU-minutes."]}}